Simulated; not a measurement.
{"formula": "Ru6AlSi5", "space_group": "Immm", "property": "Mössbauer parameters", "of": {"nucleus": "99Ru"}, "method": {"name": "r²SCAN", "program": "dft", "known_error": "In our tests its isomer shifts missed 11 measured ones by 0.06 mm/s on average, of a range of 1.9."}, "notes": ["The parameters are for atoms at rest. Velocities are for the γ ray of 89.4 keV. The coupling is eQVzz, for the excited level's tabulated quadrupole moment Q of +231 mb (Stone, IAEA, INDC(NDS)-0833, 2021). A site's number counts its element's sites in the structure's order.", "The isomer shift is against Ru metal, from the density at the nucleus by a straight line that is fitted to the measured shifts of 11 sites. Four of those are complex ions, which we calculated in salts of our own choice. We haven't compared this nucleus's calculated couplings with measured ones.", "Where the asymmetry is near 1, the signs and Vzz's axis say little."], "structure": {"cell": {"a": 4.126, "b": 5.841, "c": 12.381}, "sites": [["Ru", "4g", 0, 0.2567, 0], ["Ru", "8l", 0, 0.2466, 0.3308], ["Al", "2b", 0, 0.5, 0.5], ["Si", "2c", 0.5, 0.5, 0], ["Si", "4i", 0, 0, 0.163], ["Si", "4j", 0.5, 0, 0.3325]], "relaxed_in": "r²SCAN", "starting_structure": "a guess, made by putting other elements into another crystal's structure, and relaxing or resizing it with learned potentials"}, "values": {"sites": {"Ru1": {"isomer_shift_mm_per_s": -0.43, "quadrupole_coupling_mm_per_s": 0.08, "Vzz_1e21_V_per_m2": 1.09, "asymmetry": 0.33, "Vzz_axis": "along c"}, "Ru2": {"isomer_shift_mm_per_s": -0.44, "quadrupole_coupling_mm_per_s": -0.05, "Vzz_1e21_V_per_m2": -0.69, "asymmetry": 0.85, "Vzz_axis": "at 56° to its shortest bond (to Si)"}}, "mean_isomer_shift_mm_per_s": -0.44}, "ground_state": {"method": "r²SCAN", "program": "dft", "energy_above_hull_meV_per_atom": 0, "magnetic_order": "none"}, "notes_on_the_results": {"notes": ["At Ru1, a coarser mesh of k-points changes the quadrupole coupling by 0.01 mm/s.", "By Löwdin's projections, Ru1's d orbitals hold 7.63 electrons, and dxy + dx²−y² − (dxz + dyz)/2 − dz² is +0.05, with z along the axis of Vzz; Ru2's d orbitals hold 7.60 electrons, and dxy + dx²−y² − (dxz + dyz)/2 − dz² is −0.04, with z along the axis of Vzz. These counts move charge from anions to cations, so they compare only between sites with like neighbours, and to about 0.03 electron. A positive imbalance makes Vzz more positive, but uneven p orbitals, which aren't counted, often outweigh it."]}, "run_times": {"this_property": ["r²SCAN single point with electric field gradients (12 atoms, 1,280 k-points): 11 s on 16 vCPUs (AMD EPYC).", "r²SCAN single point with electric field gradients (12 atoms, 576 k-points): 19 s on 4 vCPUs (AMD EPYC).", "r²SCAN single point (12 atoms, 576 k-points): 27 s on 4 vCPUs (AMD EPYC).", "Together these used 6.0 vCPU-minutes."]}}